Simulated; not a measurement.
{"formula": "Sc3Hf2Zn3", "space_group": "Immm", "property": "electric field gradients and quadrupole couplings", "method": {"name": "r²SCAN", "program": "dft", "known_error": "In our tests on 74 crystals, 83 quadrupole couplings of various elements lay typically 10% from the measured ones, and within 25% four times in five, though small ones can be far off."}, "notes": ["The gradients are for atoms at rest. Vzz is the tensor's principal value of largest size. A coupling is the size of eQVzz/h, for the isotope's tabulated quadrupole moment Q (Stone, IAEA, INDC(NDS)-0833, 2021). A site's number counts its element's sites in the structure's order.", "Spin–orbit coupling is left out, which can move the gradients at and beside Hf. In our tests it moved some heavy elements' by next to nothing, and Bi's in Bi₂Se₃ by over half."], "caution": "Some of these results are doubtful; see the notes after them.", "structure": {"cell": {"a": 3.289, "b": 4.782, "c": 19.854}, "sites": [["Sc", "2a", 0, 0, 0], ["Sc", "4j", 0.5, 0, 0.3758], ["Hf", "4i", 0, 0, 0.2305], ["Zn", "2c", 0.5, 0.5, 0], ["Zn", "4j", 0.5, 0, 0.1137]], "relaxed_in": "r²SCAN", "starting_structure": "a calculated one from the Alexandria database"}, "values": {"sites": {"Sc1": {"Vzz_1e21_V_per_m2": -1.2, "asymmetry": 0.14, "Vzz_axis": "along a", "isotope": "45Sc", "quadrupole_coupling_size_MHz": 6.37, "highest_NQR_line_MHz": 1.36}, "Sc2": {"Vzz_1e21_V_per_m2": -2.02, "asymmetry": 0.74, "Vzz_axis": "along c", "isotope": "45Sc", "quadrupole_coupling_size_MHz": 10.7, "highest_NQR_line_MHz": 2.16}, "Hf": {"Vzz_1e21_V_per_m2": -16.1, "asymmetry": 0.94, "isotope": "177Hf", "quadrupole_coupling_size_MHz": 1314, "highest_NQR_line_MHz": 255}, "Zn1": {"Vzz_1e21_V_per_m2": 0.97, "asymmetry": 0.94, "isotope": "67Zn", "quadrupole_coupling_size_MHz": 2.85, "highest_NQR_line_MHz": 0.762}, "Zn2": {"Vzz_1e21_V_per_m2": 0.7, "asymmetry": 0.36, "isotope": "67Zn", "quadrupole_coupling_size_MHz": 2.07, "highest_NQR_line_MHz": 0.607}}}, "ground_state": {"method": "r²SCAN", "program": "dft", "energy_above_hull_meV_per_atom": 41, "magnetic_order": "none"}, "notes_on_the_results": {"notes": ["At Hf, Zn1 and Zn2, a coarser mesh of k-points may change the gradient by up to a quarter, or by 0.04 × 10²¹ V/m² where it is small.", "Where the asymmetry is near 1, Vzz's sign and axis say little."]}, "run_times": {"this_property": ["r²SCAN single point with electric field gradients, 2 runs (8 atoms): 17 s (1,280 k-points) and 33 s (2,592 k-points) on 16 vCPUs (AMD EPYC)."]}}